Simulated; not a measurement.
{"formula": "Nb6FeIr", "space_group": "Pm-3", "property": "magnetic moments under pressure", "method": {"name": "r²SCAN, from cells of slightly less and more volume with the shape and atoms relaxed, at 0 K", "program": "dft", "known_error": "In our tests of r²SCAN on three strongly magnetic metals, the net moment's fall with pressure was within 12% of the measured one in two of them, but three times too small in YFe₂, and in 29 crystals whose d ln m/d ln V was 1 or more, another meta-GGA found no magnetic order in half, and typically differed by a factor of two in the rest."}, "notes": ["The values leave out spin–orbit coupling.", "The remaining notes are on the crystal's structure and ground state.", "r²SCAN puts the magnetic metals Cr, Fe and Co too low in energy beside many of their compounds, so one that has been made can seem unstable, most of all where that element is among its competing phases.", "r²SCAN can give a metal moments that are too large, or that the real one lacks, and can choose the wrong order."], "structure": {"cell": {"a": 5.129}, "sites": [["Nb", "6f", 0.2492, 0, 0.5], ["Fe", "1a", 0, 0, 0], ["Ir", "1b", 0.5, 0.5, 0.5]], "relaxed_in": "r²SCAN", "starting_structure": "a calculated one, made by putting other elements into a structure from the Materials Project or the Crystallography Open Database and relaxing it with the learned potential PET-OMat"}, "values": {"log_moment_slope_with_log_volume": 1.41, "hydrostatic_bulk_modulus_GPa": 203}, "ground_state": {"method": "r²SCAN", "program": "dft", "energy_above_hull_meV_per_atom": 11, "magnetic_order": "antiferromagnetic"}, "notes_on_the_results": {"notes": ["With 2% less and more volume (steps of 0.02 in ln V), and the shape and atoms relaxed, in the same magnetic order, the pressure changes by +4.23 and −3.89 GPa, which is a bulk modulus of 203 GPa.", "The integral of the spin density's size, which is 0.43 μB per atom, changes by −2.88% when squeezed and by +2.75% when stretched, so d ln m/d ln V is 1.41."]}, "run_times": {"this_property": ["r²SCAN relaxation in a fixed cell, 3 runs (16 atoms, 7×7×7 k-mesh, spin-polarised, 3 steps): 26 to 31 s each on 16 vCPUs (AMD EPYC), summing to 87 s."]}}